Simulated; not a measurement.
{"formula": "YTiPt6", "space_group": "P4/mmm", "property": "relaxed structure and formation energy", "method": {"name": "r²SCAN", "program": "our DFT code", "known_error": "On alloys and other crystals with few anions or none in our tests, it missed measured formation enthalpies by 0.05 eV per atom and volumes by 1.5% on average. Its competing phases and elements may have used any of our builds. Put on one zero, their energies agreed within 0.13 meV per atom in nine of ten, but about one magnetic run in fifty ended in another state."}, "notes": ["A learned potential took the relaxation's first steps, and DFT finished it. No distortion of lower symmetry was looked for, except any that an order of spins or orbitals brings, so the crystal may be unstable against one.", "The values with spin–orbit coupling rest on a further run, with no atom moved. All the others leave it out. In our tests on six compounds, our DFT code and VASP differed by 0.01 eV per atom on average in the coupling's effect on the formation energy.", "The hull is built from a list of measured and predicted phases of these elements, in the same method. Most of those were relaxed by a learned potential and then loosely by DFT, which in a few left the potential's cell as it was.", "In our tests the cohesive energies of 22 transition metals missed by 0.4 eV per atom on average, and a compound carries its elements' errors in proportion.", "The states at the Fermi level are averaged over about 0.1 eV.", "A label such as Pt1 counts that element's sites, in the structure's order.", "The formation energy is relative to hcp Y (ferromagnetic in r²SCAN, unlike the real metal; the moments lower that metal by about 40 meV per Y atom), ω-Ti (lower in r²SCAN than its usual form) and fcc Pt.", "Our list of phases has no other structure of this formula, so none was compared."], "structure": {"cell": {"a": 4.009, "c": 8.015}, "sites": [["Y", "1a", 0, 0, 0], ["Ti", "1b", 0, 0, 0.5], ["Pt", "1c", 0.5, 0.5, 0], ["Pt", "1d", 0.5, 0.5, 0.5], ["Pt", "4i", 0, 0.5, 0.2664]], "relaxed_in": "r²SCAN", "before_relaxation": {"source": "a calculated one from the Alexandria database", "space_group": "P4/mmm", "cell": {"a": 4.038, "c": 8.082}, "sites": [["Y", "1a", 0, 0, 0], ["Ti", "1b", 0, 0, 0.5], ["Pt", "1c", 0.5, 0.5, 0], ["Pt", "1d", 0.5, 0.5, 0.5], ["Pt", "4i", 0, 0.5, 0.2663]]}}, "values": {"formation_energy_eV_per_atom": -1.001, "energy_above_hull_meV_per_atom": 0, "cohesive_energy_eV_per_atom": 6.36, "band_gap_eV": 0.0, "states_at_fermi_level_per_eV_per_atom": 0.42, "unenhanced_sommerfeld_coefficient_mJ_per_K2_per_mol_of_atoms": 0.98, "density_g_per_cm3": 16.85, "volume_Å3_per_atom": 16.11, "magnetic_order": "none", "formation_energy_with_spin_orbit_eV_per_atom": -0.969, "band_gap_with_spin_orbit_eV": 0.0, "states_at_fermi_level_with_spin_orbit_per_eV_per_atom": 0.46, "dimensions_of_bonding": 3, "is_polar": false, "nearest_neighbours_Å": {"Pt–Pt": 2.74, "Ti–Pt": 2.74, "Y–Pt": 2.84}, "neighbours": {"Y": "12 Pt (4 at 2.84 and 8 at 2.93 Å) [cuboctahedron]", "Ti": "12 Pt (8 at 2.74 and 4 at 2.84 Å) [cuboctahedron]", "Pt1": "4 Y at 2.84 Å and 8 Pt at 2.93 Å [cuboctahedron]", "Pt2": "8 Pt at 2.74 Å and 4 Ti at 2.84 Å [cuboctahedron]", "Pt3": "2 Ti at 2.74 Å, 8 Pt (2 at 2.74, 4 at 2.84 and 2 at 2.93 Å) and 2 Y at 2.93 Å [cuboctahedron]"}, "lowest_mixture_of_other_formulas": [{"formula": "YTi2Pt9", "space_group": "P4/mmm", "share_of_atoms": 0.75, "formation_energy_eV_per_atom": -0.978, "structure_is_from": "Alexandria"}, {"formula": "YPt3", "space_group": "Pm-3m", "share_of_atoms": 0.25, "formation_energy_eV_per_atom": -1.057, "structure_is_from": "the Materials Project"}], "energy_above_that_mixture_meV_per_atom": -3}, "notes_on_the_results": {"notes": ["The relaxed crystal is itself among the listed phases, one from Alexandria.", "No lower state came from starting with parallel spins."]}, "run_times": {"relaxation_and_ground_state": ["The learned potential PET-MAD, first guess at the structure, which DFT may not use (8 atoms): 21 s on 4 vCPUs (AMD EPYC).", "Our DFT code, r²SCAN single point, 5 runs (8 atoms): from 7 s (216 k-points, light settings) to 12 s (648 k-points) on 4 vCPUs (AMD EPYC), summing to 48 s.", "Our DFT code, r²SCAN relaxation (8 atoms, 294 k-points, 5 steps): 16 s on 4 vCPUs (AMD EPYC).", "Our DFT code, r²SCAN relaxation (8 atoms, 648 k-points, 4 steps): 9 s on 16 vCPUs (AMD EPYC).", "Our DFT code, r²SCAN single point with band energies (8 atoms, 384 k-points, bands at 160 k-points): 17 s on 4 vCPUs (AMD EPYC).", "Our DFT code, r²SCAN single point with density of states (8 atoms, 144 k-points, 1,152-point k-mesh for the density of states): 16 s on 4 vCPUs (AMD EPYC).", "Our DFT code, r²SCAN+SOC single point with density of states (8 atoms, 144 k-points, 1,152-point k-mesh for the density of states): 16 s on 16 vCPUs (AMD EPYC).", "Together these used 15 vCPU-minutes."]}}